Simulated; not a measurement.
{"formula": "KH2PO3S", "space_group": "Cm", "property": "Pockels effect", "method": {"name": "r²SCAN perturbation theory for χ⁽²⁾, the Raman tensors, the Born charges and the vibrations at Γ, in a clamped cell at 0 K and at low optical frequency", "program": "The DFT code, with our own scripts for combining those by Veithen, Gonze and Ghosez's formula", "known_error": "The error of these figures isn't known, since our tests against measurement counted no such run."}, "notes": ["The groups that contain hydrogen are held in one orientation here. In a real crystal such groups often turn or are disordered, which can average their share of the effect away.", "The remaining notes are on the crystal's structure and ground state.", "The gap in r²SCAN is typically 20 to 30% too narrow, by our tests."], "caution": "Some of these results are doubtful; see the notes after them.", "values": {"largest_r_pm_per_V": null, "largest_n3r_pm_per_V": null, "largest_n3r_over_the_permittivity_along_the_field_pm_per_V": null}, "structure": {"cell": {"a": 6.51, "b": 6.311, "c": 5.925, "beta": 109.51}, "sites": [["K", "2a", 0, 0, 0], ["H", "4b", 0.1734, 0.1906, 0.5808], ["P", "2a", 0.5003, 0, 0.5001], ["O", "2a", 0.2612, 0, 0.4854], ["O", "4b", 0.1133, 0.305, 0.6627], ["S", "2a", 0.5461, 0, 0.1871]], "relaxed_in": "r²SCAN", "starting_structure": "a measured one from the Crystallography Open Database"}, "ground_state": {"method": "r²SCAN", "program": "dft", "energy_above_hull_meV_per_atom": 0, "magnetic_order": "none"}, "notes_on_the_results": {"notes": ["This run failed a check, so its figures are only in these notes, as calculated, and aren't given as values. Most of the result comes from the ions, and a proton lies in a short hydrogen bond. Harmonic vibrations describe such a bond poorly, since they leave out the proton's zero-point motion and tunnelling.", "The electrons' response keeps r²SCAN's own gap, which is about 5.3 eV on its k-mesh, though a mesh can miss the band edges. The cell is clamped, as above its acoustic resonances, so the part that a piezoelectric strain adds is left out.", "r in pm/V, with its electrons' and its ions' parts in brackets, and x along a, y along b and z normal to both: r₁₁ = +1.94 (+1.47, +0.47), r₆₂ = −1.92 (−0.22, −1.70), r₂₁ = −1.75 (−0.18, −1.57), r₃₁ = −0.88 (−0.38, −0.50), r₄₂ = −0.87 (−0.71, −0.16), r₂₃ = −0.82 (−0.72, −0.10), and the other independent entries are smaller.", "The largest coefficient for any polarisation of the light and direction of the field is 2.35 pm/V, for light polarised at θ = 67° from z and φ = 58° from x, and a field at θ = 69° from z and φ = 65° from x. The clamped permittivity along that field is 5.92.", "Of that coefficient, taken as positive, the electrons give +0.74 pm/V and the ions +1.61. The ions' largest parts come from the vibrations at 461 cm⁻¹ (+0.55 pm/V, with its kinetic energy 71% on O and 24% on P), 2582 cm⁻¹ (+0.33 pm/V, with 93% on H) and 147 cm⁻¹ (+0.25 pm/V, with 65% on S, 22% on O and 11% on K).", "The electrons' refractive index n at low frequency is 1.581 for light polarised at θ = 48° from z and φ = 0° from x; 1.608 along b; 1.670 at θ = 42° from z and φ = 180° from x (x lies along a, and z is normal to a and b). A field E changes the refractive index n by −n³rE/2.", "The product n³r reaches 9.59 pm/V, for about the same light and field as r.", "The ratio of n³r to the clamped permittivity along the field reaches 1.70 pm/V, for light polarised at θ = 69° from z and φ = 66° from x, and a field at θ = 55° from z and φ = 46° from x. There n is 1.600, the clamped permittivity is 5.37, and r is 2.23 pm/V, of which the electrons give +0.79 pm/V and the ions +1.43. The ions' largest part comes from the vibration at 461 cm⁻¹ (+0.34 pm/V, with its kinetic energy 71% on O and 24% on P).", "A proton lies in a short hydrogen bond, which harmonic vibrations describe poorly, so the ions' part is rough."]}, "run_times": {"this_property": ["r²SCAN DFPT Raman tensors and χ⁽²⁾ with their ground state (8 atoms, 48 k-points, 100-point k-mesh for the density and further k-points of its own for the field's response): 25 s on 16 vCPUs (Intel Xeon).", "r²SCAN DFPT Γ-point phonons, permittivity and Born charges with their ground state (8 atoms, 100 k-points, further k-points of its own for the field's response): 14 s on 16 vCPUs (AMD EPYC).", "Together these used 10 vCPU-minutes."]}}